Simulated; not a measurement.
{"formula": "Sc2NbGa3", "space_group": "Cmmm", "property": "relaxed structure and formation energy", "method": {"name": "r²SCAN", "program": "dft", "known_error": "On alloys and other crystals with few anions or none in our tests, it missed measured formation enthalpies by 0.05 eV per atom and volumes by 1.5% on average. Its competing phases and elements may have used any of our builds. Put on one zero, their energies agreed within 0.13 meV per atom in nine of ten, but about one magnetic run in fifty ended in another state."}, "notes": ["A learned potential took the relaxation's first steps, and DFT finished it. No distortion of lower symmetry was looked for, except any that an order of spins or orbitals brings, so the crystal may be unstable against one.", "The hull is built from a list of measured and predicted phases of these elements, in the same method. Most of those were relaxed by a learned potential and then loosely by DFT, which in a few left the potential's cell as it was.", "In our tests the cohesive energies of 22 transition metals missed by 0.4 eV per atom on average, and a compound carries its elements' errors in proportion.", "The states at the Fermi level are averaged over about 0.1 eV.", "A label such as Ga1 counts that element's sites, in the structure's order.", "The formation energy is relative to hcp Sc (ferromagnetic in r²SCAN, unlike the real metal; the moments lower that metal by about 40 meV per Sc atom), bcc Nb and α-Ga.", "Our list of phases has no other structure of this formula, so none was compared."], "caution": "Some of these results are doubtful; see the notes after them.", "structure": {"cell": {"a": 4.204, "b": 12.568, "c": 3.991}, "sites": [["Sc", "4i", 0, 0.3352, 0], ["Nb", "2a", 0, 0, 0], ["Ga", "2c", 0.5, 0, 0.5], ["Ga", "4j", 0, 0.1621, 0.5]], "relaxed_in": "r²SCAN", "before_relaxation": {"source": "a calculated one from the Alexandria database", "space_group": "Cmmm", "cell": {"a": 4.29, "b": 12.713, "c": 3.932}, "sites": [["Sc", "4i", 0, 0.335, 0], ["Nb", "2a", 0, 0, 0], ["Ga", "2c", 0.5, 0, 0.5], ["Ga", "4j", 0, 0.163, 0.5]]}}, "values": {"formation_energy_eV_per_atom": -0.49, "energy_above_hull_meV_per_atom": 122, "cohesive_energy_eV_per_atom": 4.32, "band_gap_eV": 0.0, "states_at_fermi_level_per_eV_per_atom": 0.57, "unenhanced_sommerfeld_coefficient_mJ_per_K2_per_mol_of_atoms": 1.34, "density_g_per_cm3": 6.17, "volume_Å3_per_atom": 17.57, "magnetic_order": "antiferromagnetic", "kind_of_order_is_decided_in_this_method": true, "net_moment_μB_per_formula_unit": 0.0, "dimensions_of_bonding": 3, "is_polar": false, "nearest_neighbours_Å": {"Nb–Ga": 2.85, "Sc–Ga": 2.88}, "neighbours": {"Sc": "8 Ga (2 at 2.88, 4 at 2.90 and 2 at 2.95 Å), 2 Nb at 2.95 Å and 2 Sc at 3.00 Å [cuboctahedron]", "Nb": "8 Ga (4 at 2.85 and 4 at 2.90 Å) and 4 Sc at 2.95 Å [cuboctahedron]", "Ga1": "4 Sc at 2.88 Å, 4 Nb at 2.90 Å and 4 Ga at 2.93 Å [cuboctahedron]", "Ga2": "2 Nb at 2.85 Å, 6 Sc (4 at 2.90 and 2 at 2.95 Å) and 4 Ga (2 at 2.93 and 2 at 3.05 Å) [cuboctahedron]"}, "shortest_distances_of_other_pairs_Å": {"Nb–Nb": 3.99}, "lowest_mixture_of_other_formulas": [{"formula": "ScGa", "space_group": "Cmcm", "share_of_atoms": 0.5, "formation_energy_eV_per_atom": -0.683, "structure_is_from": "the Materials Project"}, {"formula": "Nb3Ga2", "space_group": "P4/mbm", "share_of_atoms": 0.278, "formation_energy_eV_per_atom": -0.449, "structure_is_from": "the Materials Project"}, {"formula": "Sc3Ga5", "space_group": "Pnma", "share_of_atoms": 0.222, "formation_energy_eV_per_atom": -0.655, "structure_is_from": "the Materials Project"}], "energy_above_that_mixture_meV_per_atom": 122}, "notes_on_the_results": {"notes": ["Only some starts reach its moments, and DFT often gives such a metal moments that the real one lacks, so this one's may not be real."]}, "run_times": {"relaxation_and_ground_state": ["The learned potential PET-MAD, first guess at the structure, which DFT may not use (6 atoms): 9 s on 4 vCPUs (AMD EPYC).", "r²SCAN single point, 10 runs: from 9 s (6 atoms, 288 k-points, light settings) to 68 s (6 atoms, 864 k-points, spin-polarised) on 4 vCPUs (Intel Xeon), summing to 5.2 min.", "r²SCAN single point, 3 runs (12 atoms, spin-polarised): from 8 s to 19 s (both of those: 144 k-points, light settings) on 16 vCPUs, summing to 44 s.", "r²SCAN relaxation, 2 runs (spin-polarised): 21 s (6 atoms, 378 k-points, 5 steps) and 34 s (12 atoms, 432 k-points, 4 steps) on 16 vCPUs (Intel Xeon).", "r²SCAN single point with band energies (12 atoms, 432 k-points, bands at 187 k-points, spin-polarised): 27 s on 16 vCPUs (Intel Xeon).", "Together these used 55 vCPU-minutes."]}}